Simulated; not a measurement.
{"material": "amorphous SiO₂/largely crystalline HfO₂ with an oxide layer of 75% Ba and 25% Y", "family": "dipole layers between amorphous silica and largely crystalline hafnia", "design": {"dopant": "Ba", "codopant": "Y", "share": 25}, "added_cations_1e14_per_cm2": {"Ba": 5.44, "Y": 1.81}, "method": "Learned potentials made this structure. NEP89 quenched the two films, and PET-MAD relaxed them, and then, with every mass set to 25 u, melted the middle of the stack at 5000 K, held it at 3200 K for 4.5 ps, cooled it to 1400 K in 9 ps and then to 100 K, and relaxed it. r²SCAN at 500 eV (PAW, Γ point, dipole correction) then relaxed it for up to 12 steps, towards 0.12 eV/Å. Atoms tagged 0 stayed where the potentials put them, and those tagged 2 moved as one body. The undoped stacks' and crystalline oxides' values were calculated beforehand in the DFT code, with the same PAW files. A threshold shift is the vacuum step of a blank, which is the same stack with a layer of HfO₂, less this stack's.", "check_against_measurements": "This method missed its check: for six elements, differences between mean shifts were 0.32 V off, where 0.25 was allowed and predicting no change gives 0.44. That supports a large change's direction, and not its size. The other quantities are unchecked. No measured shift was compared for Ba. Measured with Y alone, in other stacks: −0.14 V for 0.1 nm of its oxide, and −0.22 V for 0.7 nm (Zheng et al., IEEE Transactions on Electron Devices, 2022).", "limits": "There is no silicon channel, gate metal or fixed charge, and the layer was put at the interface by hand. The potentials have no explicit long-range electrostatics. PET-MAD's energies favour large dipoles more than r²SCAN's do, so it probably exaggerates differences between layers. The slab's free faces can set its gap. The melt's height is fixed by an assumed volume for each oxide, which the added thickness mostly repeats.", "note": "This is one small glass. Its step scatters from glass to glass by 0.6 to 1.2 V, depending on the layer, so only the mean of many is a prediction. A state's shares are as the DFT code divides it among the atoms, and another division would give other shares.", "zero_of_the_shifts": "The blank only adds HfO₂ to HfO₂, which should shift nothing, yet its vacuum step lies 0.26 ± 0.05 V from that of the stack with no layer, for an unknown cause. So the zero of these shifts is unsure by about that much, and those from the blank were mostly more negative than the measured ones.", "threshold_shift_of_all_cells_V": {"mean": -1.22, "standard_error": 0.086, "cells": 128, "mean_from_the_stack_with_no_layer": -0.955}, "r2SCAN": {"vacuum_step_hafnia_less_silica_eV": 0.205, "slab_gap_eV": 3.642, "highest_filled_state_shares": {"O": 0.94, "Si": 0.0, "Hf": 0.04, "Y": 0.0, "Ba": 0.02}, "lowest_empty_state_shares": {"O": 0.67, "Si": 0.32, "Hf": 0.0, "Y": 0.0, "Ba": 0.01}, "threshold_shift_V": -1.623, "largest_force_left_eV_per_angstrom": 0.118, "dopants": {"Ba": {"effective_coordination_number": 5.33, "oxygen_bond_angstrom": 2.677, "share_of_its_oxygens_on_Si": 0.32, "share_of_its_oxygens_on_Hf": 0.71}, "Y": {"effective_coordination_number": 5.7, "oxygen_bond_angstrom": 2.262, "share_of_its_oxygens_on_Si": 0.45, "share_of_its_oxygens_on_Hf": 0.55}}, "Si_O_Si_bridges": 44, "oxygens_on_one_Si": 8, "O_O_bonds": 0}, "structure_from_the_learned_potentials": {"cell_angstrom": [10.5, 10.5, 30.0], "elements": "O O O O O O Si O O O O O Si Si O O Si O O Si O O Si Si O O O Si O Si Si O O O O O Si O O O Si O O Si Si Si O Si Si Si Si Si O O Si Si O O O O O Si O O Si O O O O O O O Hf O Hf Hf O Hf Hf Hf O Hf O O O O O O O Hf Hf O Hf Hf O O O O Hf O O O Hf O O O O Hf O O O O O Hf O O O Hf Hf Hf O Hf O O O Hf Hf O O O O O O O O O O Hf Hf O O O Hf O Y O O Ba O Y Ba O O Ba O O Ba Ba Ba O O", "tags": "11011101000011110100001111110101011001101010001011111001111110011000000121112121222212212121211121221121211211122111211112222122112212222121112211111111111111111", "positions_angstrom": [[9.451, 8.683, 13.36], [6.822, 1.14, 11.375], [5.738, 10.232, 6.45], [4.816, 0.911, 16.085], [1.682, 4.889, 13.025], [3.447, 3.179, 11.95], [6.43, 6.566, 7.678], [2.21, 7.283, 12.047], [1.25, 0.537, 7.563], [0.655, 1.933, 5.443], [3.642, 8.702, 6.888], [6.142, 5.999, 9.2], [5.885, 1.405, 14.965], [4.966, 6.566, 10.12], [10.049, 1.336, 9.253], [5.089, 1.139, 13.471], [0.728, 7.141, 8.079], [4.517, 2.709, 9.627], [9.621, 7.134, 5.533], [8.644, 1.46, 8.417], [10.139, 5.967, 7.837], [3.02, 0.403, 5.77], [6.9, 8.321, 11.827], [9.797, 2.17, 12.82], [6.063, 9.486, 12.571], [8.67, 2.952, 11.9], [0.442, 9.139, 11.272], [2.369, 6.327, 13.435], [0.461, 9.756, 5.338], [5.572, 0.45, 12.096], [0.999, 1.764, 8.6], [4.25, 5.28, 10.772], [2.16, 6.698, 7.427], [1.022, 7.225, 9.65], [6.172, 3.638, 11.348], [4.944, 6.432, 6.964], [1.363, 0.512, 5.947], [7.765, 2.481, 9.38], [9.601, 0.55, 12.437], [7.773, 0.113, 8.191], [3.771, 1.257, 9.654], [8.379, 9.39, 6.021], [7.28, 0.63, 15.012], [7.14, 9.61, 7.078], [4.124, 10.233, 6.828], [3.674, 7.267, 7.599], [4.29, 0.457, 11.019], [10.28, 2.947, 6.428], [0.859, 7.533, 11.203], [9.516, 9.539, 11.932], [2.118, 3.347, 12.956], [7.398, 2.591, 10.958], [8.182, 9.081, 11.1], [0.056, 8.493, 7.484], [9.87, 8.713, 6.031], [4.57, 3.703, 10.921], [2.512, 2.595, 14.293], [0.818, 2.529, 12.305], [3.358, 6.501, 19.044], [1.543, 7.073, 14.59], [10.104, 6.72, 11.845], [9.252, 5.818, 6.48], [8.962, 2.128, 6.966], [5.673, 7.596, 11.1], [9.173, 7.014, 13.16], [9.746, 4.379, 5.837], [3.961, 7.389, 9.194], [6.796, 8.162, 7.741], [7.65, 5.815, 6.886], [4.055, 0.388, 8.321], [0.745, 3.134, 7.743], [2.182, 1.654, 9.699], [5.149, 6.714, 23.132], [6.258, 9.231, 17.279], [5.112, 0.178, 18.012], [8.585, 5.756, 19.202], [5.148, 2.83, 24.606], [7.332, 7.624, 16.796], [3.399, 4.126, 24.236], [1.208, 9.887, 17.432], [1.649, 2.831, 24.608], [6.9, 9.377, 24.233], [10.399, 0.347, 22.847], [6.899, 2.876, 22.651], [5.442, 9.604, 19.814], [5.152, 8.082, 24.604], [5.149, 0.022, 24.658], [5.169, 1.536, 21.084], [3.397, 2.875, 22.651], [1.472, 5.805, 19.141], [3.399, 9.377, 24.233], [8.528, 5.766, 17.192], [6.897, 4.126, 24.236], [0.219, 2.938, 20.495], [0.418, 9.822, 19.464], [10.146, 4.749, 19.957], [3.399, 0.348, 22.844], [9.534, 0.183, 17.27], [8.647, 6.712, 23.134], [10.402, 8.127, 22.647], [7.072, 1.358, 18.803], [6.848, 7.02, 18.897], [10.399, 9.374, 24.235], [1.742, 1.606, 21.021], [3.4, 5.599, 22.846], [8.695, 1.87, 20.938], [3.21, 9.944, 17.843], [1.649, 6.712, 23.131], [4.001, 1.88, 18.699], [10.226, 2.128, 18.819], [7.331, 4.223, 19.377], [8.65, 8.081, 24.604], [8.649, 0.023, 24.663], [6.767, 2.624, 20.431], [5.06, 5.2, 17.385], [1.28, 5.176, 17.288], [10.4, 2.874, 22.654], [8.994, 0.548, 19.11], [10.189, 8.224, 20.503], [3.503, 2.63, 20.437], [10.18, 7.071, 18.878], [5.15, 1.463, 23.133], [3.4, 8.126, 22.649], [1.649, 5.272, 24.659], [5.149, 5.272, 24.66], [5.161, 5.656, 19.257], [1.649, 1.462, 23.135], [8.65, 2.832, 24.608], [2.041, 3.98, 19.935], [1.016, 10.31, 15.505], [8.645, 5.272, 24.662], [6.898, 5.598, 22.846], [1.374, 7.091, 20.924], [6.903, 8.127, 22.648], [1.649, 8.081, 24.602], [6.902, 0.35, 22.845], [1.65, 0.022, 24.661], [6.706, 8.312, 20.531], [10.398, 4.126, 24.237], [9.006, 8.319, 16.055], [5.307, 6.925, 21.021], [8.553, 6.935, 20.983], [8.651, 1.464, 23.136], [10.397, 5.599, 22.848], [9.267, 10.314, 15.138], [7.599, 7.107, 12.64], [3.874, 6.103, 13.892], [2.451, 0.125, 13.602], [8.443, 9.437, 20.258], [0.019, 6.646, 16.168], [3.789, 7.362, 16.34], [1.379, 8.026, 17.261], [9.26, 5.997, 14.339], [8.378, 3.096, 16.556], [9.6, 2.206, 14.389], [6.105, 2.986, 15.183], [3.416, 3.361, 16.582], [6.202, 5.18, 13.92], [3.05, 9.158, 20.418], [5.009, 4.0, 20.376], [6.226, 7.132, 15.382]]}, "structure_after_r2SCAN": {"cell_angstrom": [10.5, 10.5, 30.0], "elements": "O O O O O O Si O O O O O Si Si O O Si O O Si O O Si Si O O O Si O Si Si O O O O O Si O O O Si O O Si Si Si O Si Si Si Si Si O O Si Si O O O O O Si O O Si O O O O O O O Hf O Hf Hf O Hf Hf Hf O Hf O O O O O O O Hf Hf O Hf Hf O O O O Hf O O O Hf O O O O Hf O O O O O Hf O O O Hf Hf Hf O Hf O O O Hf Hf O O O O O O O O O O Hf Hf O O O Hf O Y O O Ba O Y Ba O O Ba O O Ba Ba Ba O O", "tags": "11011101000011110100001111110101011001101010001011111001111110011000000121112121222212212121211121221121211211122111211112222122112212222121112211111111111111111", "positions_angstrom": [[9.398, 8.773, 13.384], [6.814, 1.175, 11.39], [5.738, 10.232, 6.45], [4.574, 1.101, 16.03], [1.561, 5.007, 12.919], [3.374, 3.27, 11.913], [6.43, 6.566, 7.678], [2.07, 7.414, 12.079], [1.25, 0.537, 7.563], [0.655, 1.933, 5.443], [3.642, 8.702, 6.888], [6.142, 5.999, 9.2], [5.735, 1.632, 15.009], [4.99, 6.613, 10.129], [10.047, 1.334, 9.243], [5.069, 1.34, 13.456], [0.728, 7.141, 8.079], [4.461, 2.782, 9.584], [9.621, 7.134, 5.533], [8.644, 1.46, 8.417], [10.139, 5.967, 7.837], [3.02, 0.403, 5.77], [6.828, 8.441, 11.874], [9.747, 2.263, 12.823], [5.956, 9.58, 12.627], [8.657, 3.021, 11.839], [0.312, 9.219, 11.202], [2.16, 6.446, 13.456], [0.461, 9.756, 5.338], [5.531, 0.56, 12.126], [0.999, 1.764, 8.6], [4.288, 5.352, 10.832], [2.16, 6.698, 7.427], [0.975, 7.248, 9.657], [6.135, 3.648, 11.31], [4.944, 6.432, 6.964], [1.363, 0.512, 5.947], [7.745, 2.48, 9.357], [9.54, 0.639, 12.483], [7.773, 0.113, 8.191], [3.767, 1.3, 9.639], [8.379, 9.39, 6.021], [7.128, 0.865, 15.134], [7.14, 9.61, 7.078], [4.124, 10.233, 6.828], [3.674, 7.267, 7.599], [4.284, 0.552, 11.019], [10.28, 2.947, 6.428], [0.743, 7.624, 11.196], [9.452, 9.635, 11.964], [2.05, 3.48, 12.926], [7.378, 2.621, 10.938], [8.095, 9.202, 11.152], [0.056, 8.493, 7.484], [9.87, 8.713, 6.031], [4.533, 3.75, 10.906], [2.479, 2.84, 14.307], [0.779, 2.591, 12.329], [3.076, 6.696, 19.129], [1.272, 7.158, 14.586], [9.977, 6.816, 11.838], [9.252, 5.818, 6.48], [8.962, 2.128, 6.966], [5.669, 7.709, 11.051], [9.085, 7.108, 13.19], [9.746, 4.379, 5.837], [3.961, 7.389, 9.194], [6.796, 8.162, 7.741], [7.65, 5.815, 6.886], [4.055, 0.388, 8.321], [0.745, 3.134, 7.743], [2.174, 1.662, 9.687], [4.843, 6.926, 23.191], [5.834, 9.309, 17.205], [4.852, 0.342, 18.009], [8.312, 5.957, 19.258], [4.843, 3.042, 24.664], [7.025, 7.743, 16.794], [3.093, 4.338, 24.294], [0.933, 10.111, 17.53], [1.343, 3.042, 24.667], [6.594, 9.589, 24.292], [10.093, 0.559, 22.906], [6.593, 3.088, 22.71], [5.224, 9.797, 19.79], [4.846, 8.294, 24.662], [4.843, 0.234, 24.716], [4.871, 1.721, 21.135], [3.091, 3.087, 22.71], [1.199, 5.969, 19.243], [3.093, 9.588, 24.292], [8.274, 5.942, 17.243], [6.591, 4.338, 24.294], [-0.09, 3.114, 20.552], [0.178, 10.007, 19.543], [9.851, 4.932, 20.028], [3.093, 0.56, 22.903], [9.25, 0.295, 17.342], [8.341, 6.924, 23.192], [10.097, 8.339, 22.706], [6.783, 1.56, 18.825], [6.587, 7.232, 18.943], [10.094, 9.586, 24.293], [1.431, 1.794, 21.076], [3.094, 5.811, 22.905], [8.394, 2.066, 20.978], [2.956, 10.122, 17.85], [1.343, 6.924, 23.19], [3.718, 2.036, 18.735], [9.921, 2.319, 18.853], [7.007, 4.477, 19.509], [8.344, 8.293, 24.663], [8.343, 0.235, 24.721], [6.453, 2.819, 20.48], [4.787, 5.426, 17.483], [1.054, 5.401, 17.359], [10.094, 3.086, 22.712], [8.682, 0.745, 19.158], [9.919, 8.419, 20.561], [3.196, 2.78, 20.479], [9.929, 7.262, 18.933], [4.844, 1.675, 23.192], [3.094, 8.337, 22.708], [1.343, 5.484, 24.718], [4.843, 5.484, 24.719], [4.903, 5.854, 19.355], [1.343, 1.674, 23.194], [8.344, 3.043, 24.667], [1.74, 4.14, 19.982], [0.782, 10.649, 15.619], [8.34, 5.484, 24.72], [6.592, 5.81, 22.905], [1.091, 7.278, 20.988], [6.597, 8.339, 22.707], [1.343, 8.292, 24.661], [6.596, 0.562, 22.904], [1.344, 0.234, 24.72], [6.455, 8.506, 20.588], [10.092, 4.338, 24.296], [8.675, 8.465, 16.02], [5.008, 7.163, 21.064], [8.264, 7.142, 21.029], [8.345, 1.676, 23.195], [10.091, 5.81, 22.906], [9.081, 10.458, 15.187], [7.499, 7.232, 12.704], [3.642, 6.242, 13.978], [2.507, 0.339, 13.97], [8.176, 9.638, 20.304], [-0.246, 6.818, 16.228], [3.507, 7.512, 16.412], [1.068, 8.282, 17.209], [9.133, 6.07, 14.356], [8.281, 3.308, 16.531], [9.482, 2.364, 14.374], [5.939, 3.206, 15.254], [3.196, 3.604, 16.661], [5.937, 5.314, 13.84], [2.842, 9.284, 20.455], [4.679, 4.175, 20.418], [5.977, 7.166, 15.376]]}, "run_times": ["melt and quench of 2 cells with the learned potential PET-MAD, 64 runs (161 atoms): 1,936 to 6,638 s each on 4 vCPUs (AMD EPYC, Intel Xeon).", "r²SCAN relaxation, 128 runs (161 atoms): 107 to 960 s each on 16 vCPUs (AMD EPYC, Intel Xeon).", "HSE06 single point, 4 runs (161 atoms): 423 to 945 s each on 16 vCPUs (AMD EPYC, Intel Xeon)."]}